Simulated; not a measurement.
{"formula": "Ca2Ge", "space_group": "Pnma", "property": "the gap's shift by zero-point motion and by warming, and its slope", "method": {"name": "the gap with temperature, starting from the crystal as relaxed in r²SCAN", "program": "VASP 6.6.1; our DFT code; the learned potential PET-OMAD; the learned potential PET-MAD", "settings": {"functional": "r2SCAN"}, "run_in": "r²SCAN", "in_general": "Second-order perturbation theory (Allen, Heine and Cardona, non-adiabatic) shifts the ground state's band edges by PBEsol's or r²SCAN's harmonic phonons, corrected for long polar waves. Thermal expansion comes from a learned potential, which relaxes the crystal itself, and its effect from the ground state's method. Anharmonicity, spin–orbit coupling and excitons are omitted. PBE's zero-point shifts mostly lie within 25% of measured ones (Miglio and others, 2020), and slopes are usually too gentle. A run that names no functional takes r²SCAN where the tool allows that for the crystal, and otherwise PBEsol. In our tests on 15 crystals, r²SCAN's zero-point shifts were 40% over measured ones at the median. PBEsol's shifts are ABINIT's or Quantum ESPRESSO 7.5's, with our own pseudopotentials. r²SCAN's are VASP's, from displaced supercells. Our scripts join the sums and work out α, the expansion, supercells' force constants and, outside ABINIT, the longest waves.", "caveats": ["This is the usual orthorhombic Ca₂Ge. A hexagonal structure has also been reported, whose bonds are implausible."]}, "structure": {"cell": {"a": 7.654, "b": 4.832, "c": 9.015}, "sites": [["Ca", "4c", 0.0188, 0.25, 0.1768], ["Ca", "4c", 0.1531, 0.25, 0.5757], ["Ge", "4c", 0.2536, 0.25, 0.8966]], "relaxed_in": "r²SCAN", "starting_structure": "a calculated one from the Materials Project"}, "values": {"zero-point_shift_of_the_gap_with_r²SCAN's_phonons_in_meV": null, "shift_of_the_gap_at_300_K_from_the_static_crystal's_with_r²SCAN's_phonons_in_meV": null, "change_of_the_gap_with_temperature_near_300_K_with_r²SCAN's_phonons_in_meV/K": null, "change_of_the_gap_with_temperature_near_300_K_at_a_fixed_lattice_with_r²SCAN's_phonons_in_meV/K": -0.113, "zero-point_shift_of_the_gap_at_a_fixed_lattice_with_r²SCAN's_phonons_in_meV": -37, "shift_of_the_gap_at_300_K_at_a_fixed_lattice_with_r²SCAN's_phonons_in_meV": -59, "band_gap_at_300_K_with_r²SCAN's_phonons_in_eV": null, "Fröhlich_coupling_α_of_the_more_strongly_coupled_carrier_with_r²SCAN's_phonons": 0.7}, "notes_on_the_results": {"notes": ["The gap with temperature, by the non-adiabatic theory of Allen, Heine and Cardona in VASP, with r²SCAN's electrons and harmonic phonons in the ground state's own cell. Between the ground state's band edges this calculation has a gap of 0.60 eV.", "At a fixed lattice, zero-point motion moves the valence edge (at Γ) by +19 meV and the conduction edge (at Γ) by −19, and so the gap by −37. At 300 K these are +29, −30 and −59 meV.", "For comparison, the long-range field of polar phonons alone would bind a hole by 16 meV (α = 0.71, with ⟨√m⟩² = 0.59 electron masses), and an electron by 12 meV (α = 0.54, with ⟨√m⟩² = 0.35 electron masses). That is Fröhlich's αħω, with ε∞ = 12.8, ε₀ = 24.7 and a mean polar phonon of 23 meV. The Born charges and ε∞ are by perturbation theory in our DFT code, with r²SCAN.", "The phonons' mean energy is 18 meV. The atoms' root mean square displacements along one axis at 0 and 300 K are, in pm: Ca 5.7 and 11.8; Ge 4.7 and 10.6.", "The thermal expansion is by the quasi-harmonic approximation to first order, in the learned potential PET-OMAD, on a structure that the potential relaxed and DFT didn't. Put on the ground state's own cell, it changes the volume by +0.77% at 0 K and +2.51% at 300 K, by which temperature it has changed a by +1.43%, b by +0.83% and c by +0.23%. In r²SCAN that moves the gap by +16 and +51 meV, with a slope of +0.152 meV/K near 300 K. A second learned potential, PET-MAD, gives its own expansion, likewise of a structure that it relaxed, by which the gap in r²SCAN moves by +6 and +12 meV, with a slope of +0.033 meV/K. The two potentials differ too much for either to be trusted.", "At a fixed lattice, the gap changes by −0.113 meV/K near 300 K. With the expansion's +16 and +51 meV, its shifts at 0 and 300 K would be −21 and −8 meV, with a slope of +0.039 meV/K, but those totals count as no value.", "The phonons were calculated in one supercell, of 96 atoms and with one wave vector for its electrons, and interpolated to a mesh of 10×16×8, with a correction for longer polar waves. Halving that mesh moves the shifts at 0 and 300 K by 13 and 8 meV, and the slope by 0.02 meV/K."]}, "run_times": {"this_calculation": ["Our DFT code, r²SCAN DFPT permittivity and Born charges with their ground state (12 atoms, 120 k-points, further k-points of its own for the field's response): 92 s on 16 vCPUs (Intel Xeon).", "The learned potential PET-OMAD, relaxation, and quasi-harmonic phonons in supercells (12-atom unit cell): 77 s on 4 vCPUs (Intel Xeon).", "Our DFT code, r²SCAN single point, 7 runs (12 atoms, 120 k-points): 14 to 22 s each on 4 vCPUs (Intel Xeon), summing to 2.0 min.", "Our DFT code, r²SCAN single point with band energies, 8 runs (12 atoms, 72 k-points): from 13 s (bands at 4 k-points) to 18 s (bands at 39 k-points) on 4 vCPUs (Intel Xeon), summing to 2.2 min.", "The learned potential PET-MAD, relaxation, and quasi-harmonic phonons in supercells (12-atom unit cell): 92 s on 4 vCPUs (Intel Xeon)."]}}